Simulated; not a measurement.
{"formula": "Ni3Cu", "space_group": "Imm2", "property": "Bader charges", "method": {"name": "r²SCAN, with Bader's analysis of the density", "program": "our DFT code", "known_error": "In our tests on over 100 crystals, our DFT code's and VASP's mean charges of an element differed by 0.01 e in the median, and by about 0.3 e at most, in perchlorates, where our DFT code's match a calculation with all the electrons."}, "notes": ["A Bader charge is not an oxidation state: in a salt it's usually smaller, and in an alloy it also counts how the atoms share the space.", "Our own script averages the atoms' charges, and gives any maximum of the density on a bond between two like atoms of a non-metal or metalloid to those atoms.", "Electrons between the atoms, as in an electride, count as an atom's unless the density has a maximum there.", "The remaining notes are on the crystal's structure and ground state.", "r²SCAN can give a metal moments that are too large, or that the real one lacks, and can choose the wrong order."], "caution": "The crystal's structure or ground state is in some doubt; see the notes after the results.", "values": {"mean_charges_e": {"Ni": -0.02, "Cu": 0.05}, "mean_basin_volumes_Å3": {"Ni": 10.8, "Cu": 10.5}}, "structure": {"cell": {"a": 2.467, "b": 8.118, "c": 4.286}, "sites": [["Ni", "2a", 0, 0, 0], ["Ni", "4d", 0, 0.2528, 0.3344], ["Cu", "2b", 0, 0.5, 0.9984]], "relaxed_in": "r²SCAN", "starting_structure": "a calculated one from the Alexandria database"}, "ground_state": {"method": "r²SCAN", "program": "our DFT code", "energy_above_hull_meV_per_atom": 59, "magnetic_order": "ferromagnetic"}, "notes_on_the_results": {"notes": ["The remaining notes are on the crystal's structure and ground state.", "Another structure of this formula, one from Alexandria in space group R-3m, lies 33 meV per atom below the crystal."]}, "run_times": {"this_property": ["Our DFT code, r²SCAN single point with Bader charges (4 atoms, 5,184 k-points, spin-polarised): 86 s on 16 vCPUs (AMD EPYC)."]}}